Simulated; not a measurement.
{"formula": "Ti8AuSn2", "space_group": "C2/m", "property": "relaxed structure and formation energy", "method": {"name": "r²SCAN", "program": "dft", "known_error": "On alloys and other crystals with few anions or none in our tests, it missed measured formation enthalpies by 0.05 eV per atom and volumes by 1.5% on average. Its competing phases and elements may have used any of our builds. Put on one zero, their energies agreed within 0.13 meV per atom in nine of ten, but about one magnetic run in fifty ended in another state."}, "notes": ["A learned potential took the relaxation's first steps, and DFT finished it. No distortion of lower symmetry was looked for, except any that an order of spins or orbitals brings, so the crystal may be unstable against one.", "The values with spin–orbit coupling rest on a further run, with no atom moved and the spins started along c. All the others leave it out.", "The hull is built from a list of measured and predicted phases of these elements, in the same method. Most of those were relaxed by a learned potential and then loosely by DFT, which in a few left the potential's cell as it was.", "In our tests the cohesive energies of 22 transition metals missed by 0.4 eV per atom on average, and a compound carries its elements' errors in proportion.", "The states at the Fermi level are averaged over about 0.1 eV.", "A label such as Ti1 counts that element's sites, in the structure's order.", "The formation energy is relative to ω-Ti (lower in r²SCAN than its usual form), fcc Au and grey Sn.", "Our list of phases has no other structure of this formula, so none was compared.", "r²SCAN puts grey tin, the reference for Sn, about 0.1 eV per atom too far below white tin, the metal (against the real difference in Mehl et al., arXiv:2010.07168). So a metal's formation energy can be about 0.1 eV too high for each Sn atom, as our fit to measured intermetallics also finds, with a wide scatter. That changes its energy above the hull only where elemental Sn is a competing phase.", "r²SCAN can give a metal moments that are too large, or that the real one lacks, and can choose the wrong order."], "values": {"formation_energy_eV_per_atom": -0.303, "energy_above_hull_meV_per_atom": 66, "cohesive_energy_eV_per_atom": 4.61, "band_gap_eV": 0.0, "states_at_fermi_level_per_eV_per_atom": 0.7, "unenhanced_sommerfeld_coefficient_mJ_per_K2_per_mol_of_atoms": 1.64, "density_g_per_cm3": 6.88, "volume_Å3_per_atom": 17.93, "magnetic_order": "antiferromagnetic", "kind_of_order_is_decided_in_this_method": true, "net_moment_μB_per_formula_unit": 0.0, "formation_energy_with_spin_orbit_eV_per_atom": -0.312, "band_gap_with_spin_orbit_eV": 0.0, "states_at_fermi_level_with_spin_orbit_per_eV_per_atom": 0.7, "dimensions_of_bonding": 3, "is_polar": false, "nearest_neighbours_Å": {"Ti–Au": 2.73, "Ti–Ti": 2.73, "Ti–Sn": 2.86}, "neighbours": {"Ti1": "10 Ti (5 at 2.73 to 2.87 and 5 at 3.27 to 3.49 Å), 2 Au at 2.83 and 3.22 Å and 2 Sn at 2.86 Å", "Ti2": "8 Ti at 2.73 to 3.29 Å, 1 Au at 2.73 Å and 3 Sn (1 at 2.87 and 2 at 2.88 Å)", "Ti3": "10 Ti at 2.78 to 3.49 Å and 4 Sn (1 at 2.90, 2 at 3.11 and 1 at 3.13 Å)", "Ti4": "9 Ti at 2.80 to 3.31 Å, 2 Au at 2.86 Å and 3 Sn (1 at 3.05, 1 at 3.07 and 1 at 3.21 Å)", "Au": "10 Ti (8 at 2.73 to 2.86 and 2 at 3.22 Å)", "Sn": "12 Ti at 2.86 to 3.21 Å"}, "shortest_distances_of_other_pairs_Å": {"Au–Sn": 3.47}, "lowest_mixture_of_other_formulas": [{"formula": "Ti3Au", "space_group": "Pm-3n", "share_of_atoms": 0.364, "formation_energy_eV_per_atom": -0.387, "structure_is_from": "the Materials Project"}, {"formula": "Ti3Sn", "space_group": "Pm-3n", "share_of_atoms": 0.364, "formation_energy_eV_per_atom": -0.344, "structure_is_by_analogy": true}, {"formula": "Ti2Sn", "space_group": "P6_3/mmc", "share_of_atoms": 0.273, "formation_energy_eV_per_atom": -0.382, "structure_is_from": "the Materials Project"}], "energy_above_that_mixture_meV_per_atom": 66}, "structure": {"cell": {"a": 15.693, "b": 4.658, "c": 5.402, "beta": 92.14}, "sites": [["Ti", "4i", 0.0864, 0, 0.5494], ["Ti", "4i", 0.1707, 0, 0.1167], ["Ti", "4i", 0.2669, 0, 0.6599], ["Ti", "4i", 0.4544, 0, 0.7191], ["Au", "2a", 0, 0, 0], ["Sn", "4i", 0.3525, 0, 0.1936]], "relaxed_in": "r²SCAN", "before_relaxation": {"source": "a calculated one from the Alexandria database", "space_group": "C2/m", "cell": {"a": 15.579, "b": 4.761, "c": 5.296, "beta": 94.12}, "sites": [["Ti", "4i", 0.0832, 0, 0.5546], ["Ti", "4i", 0.1709, 0, 0.1223], ["Ti", "4i", 0.262, 0, 0.6475], ["Ti", "4i", 0.4529, 0, 0.7196], ["Au", "2a", 0, 0, 0], ["Sn", "4i", 0.3532, 0, 0.1911]]}}, "run_times": {"relaxation_and_ground_state": ["The learned potential PET-MAD, first guess at the structure, which DFT may not use (11 atoms): 16 s on 4 vCPUs (AMD EPYC).", "r²SCAN single point (11 atoms, 60 k-points, spin-polarised): 53 s on 4 vCPUs (AMD EPYC).", "r²SCAN single point, 2 runs (11 atoms, 192 k-points, spin-polarised, light settings): 28 to 38 s each on 16 vCPUs (AMD EPYC).", "r²SCAN relaxation, 2 runs (11 atoms, 192 k-points, spin-polarised): 42 s (8 steps) and 44 s (7 steps) on 16 vCPUs (AMD EPYC).", "r²SCAN single point (11 atoms, 192 k-points, light settings): 13 s on 4 vCPUs (AMD EPYC).", "r²SCAN single point, 57 runs (spin-polarised): from 9 s (11 atoms, 192 k-points, light settings) to 49 s (22 atoms, 96 k-points, light settings) on 16 vCPUs, summing to 24 min.", "r²SCAN single point with band energies (11 atoms, 480 k-points, bands at 314 k-points, spin-polarised): 71 s on 16 vCPUs (AMD EPYC).", "r²SCAN single point with density of states (11 atoms, 100 k-points, 800-point k-mesh for the density of states, spin-polarised): 28 s on 16 vCPUs (AMD EPYC).", "r²SCAN+SOC single point with density of states (11 atoms, 100 k-points, 800-point k-mesh for the density of states): 1.9 min on 16 vCPUs (AMD EPYC).", "Together these used 8.1 vCPU-hours."]}}